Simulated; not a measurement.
{"formula": "SrAg2RuF8", "space_group": "P2/m", "property": "magnetic ground state among collinear orders", "method": {"name": "r²SCAN", "program": "dft", "known_error": "On insulators without a U in our tests, it told rightly whether a magnet has a net moment or is an antiferromagnet in 124 of 135, missed measured ordered moments by 0.4 μB on average, and gave an order to 9 of 22 that really have none. Its competing phases and elements may have used one too. Put on one zero, their energies agreed within 0.13 meV per atom in nine of ten, but about one magnetic run in fifty ended in another state."}, "notes": ["The moments are spins alone, and a site's is that within a sphere whose radius is about 0.4 of its atom's shortest bond. That holds only a third to three quarters of a 4d or 5d ion's spin.", "A label such as F2 counts that element's sites, in the structure's order."], "caution": "Some of these results are doubtful; see the notes after them.", "values": {"magnetic_order": "antiferromagnetic", "kind_of_order_is_decided_in_this_method": true, "net_moment_μB_per_formula_unit": 0.0, "site_moments_μB": {"Ru": [1.12, -1.12], "F2": [0.1, -0.1]}, "list_of_orders": [{"order": "the ground state's order (spins opposed in all of the Ru–Ru pairs at 4.29 Å, none at 5.59 Å and all at 7.45 Å)", "energy_meV_per_magnetic_atom": -1.0}, {"order": "spins opposed in all of the Ru–Ru pairs at 4.29 Å, none at 5.59 Å and none at 7.45 Å", "energy_meV_per_magnetic_atom": -0.9}, {"order": "spins opposed in none of the Ru–Ru pairs at 4.29 Å, all at 5.59 Å and all at 7.45 Å", "energy_meV_per_magnetic_atom": -0.7}, {"order": "spins opposed in none of the Ru–Ru pairs at 4.29 Å, all at 5.59 Å and none at 7.45 Å", "energy_meV_per_magnetic_atom": -0.5}, {"order": "parallel spins", "energy_meV_per_magnetic_atom": 0}]}, "structure": {"cell": {"a": 4.287, "b": 7.45, "c": 5.586, "beta": 95.43}, "sites": [["Ag", "2i", 0, 0.2512, 0], ["Sr", "1g", 0.5, 0, 0.5], ["Ru", "1h", 0.5, 0.5, 0.5], ["F", "2m", -0.003, 0, 0.2575], ["F", "2n", 0.1254, 0.5, 0.2922], ["F", "4o", 0.3946, 0.2997, 0.7064]], "relaxed_in": "r²SCAN", "starting_structure": "a calculated one from the Alexandria database"}, "ground_state": {"method": "r²SCAN", "program": "dft", "energy_above_hull_meV_per_atom": 45}, "notes_on_the_results": {"notes": ["By their coarse meshes of k-points, the list's energies can be several meV off.", "Spins are opposed in all of the Ru–Ru pairs at 4.29 Å and in none at 5.59 Å. The spins form alternating (110) layers, 3.7 Å apart.", "This is the lowest state found from nine collinear starts. The list's distances and energies, per Ru, are from rougher runs with fewer k-points, on the structure relaxed from parallel spins. With the full k-points, and relaxed only where that promised a gain, this state lies 1.1 meV per Ru below parallel spins. Relaxing this order promised next to no gain, so its structure is the one to which the parallel start relaxed. The list leaves out further states, from −0.2 up.", "Without a U, the gap in r²SCAN of a compound with moments on an open d shell can be several times too narrow.", "The ground state leaves out spin–orbit coupling, which is strong on Ru, and can change or remove the moments, and with them the order and any gap."]}}